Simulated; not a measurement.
{"formula": "LaAgSn2", "space_group": "Cmcm", "property": "Bader charges", "method": {"name": "r²SCAN, with Bader's analysis of the density", "program": "our DFT code", "known_error": "In our tests on over 100 crystals, our DFT code's and VASP's mean charges of an element differed by 0.01 e in the median, and by about 0.3 e at most, in perchlorates, where our DFT code's match a calculation with all the electrons."}, "notes": ["Sites are numbered by element in the order of the structure's list, and are given only where an element's atoms differ by 0.05 e or more.", "A Bader charge is not an oxidation state: in a salt it's usually smaller, and in an alloy it also counts how the atoms share the space.", "Our own script averages the atoms' charges, and gives any maximum of the density on a bond between two like atoms of a non-metal or metalloid to those atoms.", "Electrons between the atoms, as in an electride, count as an atom's unless the density has a maximum there.", "The values leave out spin–orbit coupling."], "structure": {"cell": {"a": 4.532, "b": 19.639, "c": 4.802}, "sites": [["La", "4c", 0, 0.1025, 0.25], ["Ag", "4c", 0, 0.3292, 0.25], ["Sn", "4c", 0, 0.4635, 0.25], ["Sn", "4c", 0, 0.7467, 0.25]], "relaxed_in": "r²SCAN", "starting_structure": "a calculated one from the Alexandria database"}, "values": {"mean_charges_e": {"La": 1.5, "Ag": -0.61, "Sn": -0.44}, "charges_of_unlike_sites_e": {"Sn1": -0.72, "Sn2": -0.16}, "mean_basin_volumes_Å3": {"La": 25.8, "Ag": 22.9, "Sn": 29.1}}, "ground_state": {"method": "r²SCAN", "program": "our DFT code", "energy_above_hull_meV_per_atom": 51, "magnetic_order": "none"}, "run_times": {"this_property": ["Our DFT code, r²SCAN single point with Bader charges (8 atoms, 450 k-points): 54 s on 4 vCPUs (Intel Xeon)."]}}